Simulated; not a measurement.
{"material": "monolayer WSe₂ on Zn(0001)", "family": "contacts to monolayer semiconductors", "design": {"channel": "WSe2", "contact": "Zn", "face": null}, "system": "monolayer WSe₂ on Zn(0001)", "channel": "WSe₂", "contact": "Zn", "contact_structure": "hcp", "contact_face": "(0001)", "method": "One unstrained sheet on a slab of the contact, relaxed in r²SCAN+rVV10 by our DFT code, with 0.1 eV of Gaussian smearing, from a structure that the learned potential PET-MAD had chosen and relaxed. The free sheet's HSE06 band edges, with spin–orbit shifts from r²SCAN in VASP, are placed by the electrostatic potential at the sheet's innermost atoms. The values are the cells' weighted mean.", "check_against_measurements": {"summary": "Against published spectra of 18 monolayers on clean conductors (such as those of Bruix et al.), hole barriers were 0.20 eV off (root mean square, and 0.64 at worst), and the change from one channel to another 0.13 eV off, while three monolayer transistors' electron barriers (Xing et al. and Liu et al.) were 0.16 to 0.63 eV under the calculated ones. The change from one contact to another is much less sure: in those spectra it was 0.23 eV off, no better than predicting no change (0.20), and in devices, mostly of thicker flakes that were calculated as one sheet, it was 0.34 eV off against 0.42, a gain that rests on one laboratory's series, with only 5 of 14 large calculated changes measured at half their size or more. One more measured contact gave no result, as its relaxation didn't settle. A later comparison, with one spectrum each of MoSSe, WSSe, PtTe₂, phosphorene, arsenene and PbI₂ (such as that of Sakano et al.), was worse: their hole barriers were 0.38 eV off (0.73 for phosphorene), and a change of channel 0.41 eV, against 0.73 for predicting none. Beyond those, only the dichalcogenides of Mo and W, PtSe₂, InSe and GaSe were compared. The other properties, the metallic compounds and most of the other contacts weren't.", "properties": {"electron barrier": {"bar": "missed, with an error of 0.23 eV in a change of contact in spectra, against 0.20 for predicting no change, though it met the bar in devices and, over all the spectra, for a change of channel", "least_change_taken_as_resolved": "0.45 eV"}, "hole barrier": {"bar": "missed, with an error of 0.23 eV in a change of contact in spectra, against 0.20 for predicting no change, though it met the bar in devices and, over all the spectra, for a change of channel", "least_change_taken_as_resolved": "0.45 eV"}}, "failed": {"a barrier's change between two contacts, against spectra": "an error in a change of 0.23 eV, against a bar of 0.40 and 0.20 for predicting no change, though it beat that against devices"}}, "limits": "This is an ideal, clean and static contact to an undoped sheet, unlike a metal that is evaporated straight onto one. The free sheet's edges are moved rigidly, which leaves out the contact's screening of the gap and the mixing of their states. Barriers read from transistors can be far lower. Only pure Fe, Co and Ni have spin, and no charge density wave is looked for. The sheet can shift one thin slab's work function by up to about 0.3 eV.", "definitions": "The electron barrier is the sheet's conduction edge less the Fermi level, and the hole barrier the Fermi level less its valence edge. The spacing is between the two facing planes of atoms. The work of separation parts the two without letting either relax.", "free_sheet": {"structure": "2H", "lattice_A": [3.299, 3.299], "ionisation_energy_eV": 5.229, "electron_affinity_eV": 3.48}, "values": {"electron_barrier_eV": 0.767, "hole_barrier_eV": 0.982, "work_function_of_slab_underside_eV": 4.293, "vacuum_level_change_on_adding_sheet_eV": -0.03, "rigid_work_of_separation_J_per_m2": 0.417, "spacing_between_outer_planes_A": 3.302}, "cells": [{"contact_thickness": "4 planes", "contact_strains": [0.0038, 0.0038], "area_A2": 113.09, "weight": 0.5, "values": {"electron_barrier_eV": 0.803, "hole_barrier_eV": 0.946, "work_function_of_slab_underside_eV": 4.328, "vacuum_level_change_on_adding_sheet_eV": -0.027, "rigid_work_of_separation_J_per_m2": 0.404, "spacing_between_outer_planes_A": 3.322}, "largest_force_eV_per_A": 0.007, "structure_from_learned_potential": {"cell_A": [[0.0, 11.427, 0.0], [-9.896, -5.714, 0.0], [0.0, 0.0, 27.854]], "symbols": ["W", "Se", "Se", "W", "Se", "Se", "W", "Se", "Se", "W", "Se", "Se", "W", "Se", "Se", "W", "Se", "Se", "W", "Se", "Se", "W", "Se", "Se", "W", "Se", "Se", "W", "Se", "Se", "W", "Se", "Se", "W", "Se", "Se", "Zn", "Zn", "Zn", "Zn", "Zn", "Zn", "Zn", "Zn", "Zn", "Zn", "Zn", "Zn", "Zn", "Zn", "Zn", "Zn", "Zn", "Zn", "Zn", "Zn", "Zn", "Zn", "Zn", "Zn", "Zn", "Zn", "Zn", "Zn", "Zn", "Zn", "Zn", "Zn", "Zn", "Zn", "Zn", "Zn", "Zn", "Zn", "Zn", "Zn", "Zn", "Zn", "Zn", "Zn", "Zn", "Zn", "Zn", "Zn", "Zn", "Zn", "Zn", "Zn", "Zn", "Zn", "Zn", "Zn", "Zn", "Zn", "Zn", "Zn", "Zn", "Zn", "Zn", "Zn", "Zn", "Zn", "Zn", "Zn", "Zn", "Zn", "Zn", "Zn", "Zn", "Zn", "Zn", "Zn"], "positions_A": [[-14.691, 1.26, 19.183], [-14.692, 3.163, 20.851], [-14.689, 3.163, 17.524], [-11.392, 1.257, 19.185], [-11.393, 3.162, 20.853], [-11.388, 3.163, 17.531], [-13.044, 4.116, 19.185], [-13.044, 6.019, 20.852], [-13.041, 6.018, 17.527], [-14.694, 6.974, 19.183], [-14.691, 8.877, 20.85], [-14.692, 8.877, 17.524], [-9.744, 4.116, 19.188], [-9.744, 6.021, 20.854], [-9.745, 6.018, 17.533], [-11.396, 6.973, 19.186], [-11.394, 8.877, 20.851], [-11.392, 8.874, 17.524], [-13.043, 9.83, 19.182], [-13.042, 11.733, 20.85], [-13.039, 11.734, 17.523], [-6.444, 4.118, 19.185], [-6.444, 6.021, 20.851], [-6.445, 6.022, 17.525], [-8.094, 6.974, 19.185], [-8.094, 8.877, 20.851], [-8.094, 8.876, 17.524], [-9.744, 9.829, 19.183], [-9.742, 11.732, 20.851], [-9.74, 11.733, 17.525], [-6.445, 9.83, 19.183], [-6.445, 11.733, 20.85], [-6.443, 11.734, 17.524], [-8.094, 12.685, 19.184], [-8.092, 14.59, 20.853], [-8.093, 14.594, 17.53], [-8.859, -3.314, 14.253], [-6.252, -3.009, 14.214], [-7.818, -0.901, 14.21], [-9.384, 1.21, 14.272], [-5.209, -0.596, 14.214], [-6.78, 1.512, 14.229], [-8.339, 3.608, 14.464], [-2.602, -0.296, 14.332], [-4.168, 1.809, 14.211], [-5.738, 3.913, 14.231], [-7.298, 6.01, 14.306], [-0.001, 0.004, 14.513], [-1.562, 2.102, 14.255], [-3.128, 4.212, 14.193], [-4.69, 6.315, 14.205], [-0.526, 4.512, 14.205], [-2.084, 6.621, 14.224], [-3.641, 8.726, 14.237], [-1.049, 9.023, 14.478], [-9.028, -1.804, 11.805], [-6.424, -1.504, 11.805], [-7.986, 0.601, 11.805], [-9.549, 2.706, 11.805], [-5.382, 0.902, 11.805], [-6.945, 3.007, 11.805], [-8.507, 5.112, 11.805], [-2.778, 1.203, 11.805], [-4.34, 3.308, 11.805], [-5.903, 5.413, 11.805], [-7.466, -3.909, 11.805], [-0.174, 1.504, 11.805], [-1.736, 3.609, 11.805], [-3.299, 5.714, 11.805], [-4.861, 7.819, 11.805], [-0.694, 6.014, 11.805], [-2.257, 8.119, 11.805], [-3.82, -1.203, 11.805], [-1.215, 10.525, 11.805], [-8.855, -3.308, 9.426], [-6.25, -3.007, 9.426], [-7.813, -0.902, 9.426], [-9.375, 1.203, 9.426], [-5.209, -0.601, 9.426], [-6.771, 1.504, 9.426], [-8.334, 3.609, 9.426], [-2.604, -0.301, 9.426], [-4.167, 1.804, 9.426], [-5.729, 3.909, 9.426], [-7.292, 6.014, 9.426], [0.0, 0.0, 9.426], [-1.563, 2.105, 9.426], [-3.125, 4.21, 9.426], [-4.688, 6.315, 9.426], [-0.521, 4.511, 9.426], [-2.083, 6.616, 9.426], [-3.646, 8.721, 9.426], [-1.042, 9.022, 9.426], [-9.028, -1.804, 7.0], [-6.424, -1.504, 7.0], [-7.986, 0.601, 7.0], [-9.549, 2.706, 7.0], [-5.382, 0.902, 7.0], [-6.945, 3.007, 7.0], [-8.507, 5.112, 7.0], [-2.778, 1.203, 7.0], [-4.34, 3.308, 7.0], [-5.903, 5.413, 7.0], [-7.466, -3.909, 7.0], [-0.174, 1.504, 7.0], [-1.736, 3.609, 7.0], [-3.299, 5.714, 7.0], [-4.861, 7.819, 7.0], [-0.694, 6.014, 7.0], [-2.257, 8.119, 7.0], [-3.82, -1.203, 7.0], [-1.215, 10.525, 7.0]]}, "structure_after_dft": {"cell_A": [[0.0, 11.427, 0.0], [-9.896, -5.714, 0.0], [0.0, 0.0, 27.854]], "symbols": ["W", "Se", "Se", "W", "Se", "Se", "W", "Se", "Se", "W", "Se", "Se", "W", "Se", "Se", "W", "Se", "Se", "W", "Se", "Se", "W", "Se", "Se", "W", "Se", "Se", "W", "Se", "Se", "W", "Se", "Se", "W", "Se", "Se", "Zn", "Zn", "Zn", "Zn", "Zn", "Zn", "Zn", "Zn", "Zn", "Zn", "Zn", "Zn", "Zn", "Zn", "Zn", "Zn", "Zn", "Zn", "Zn", "Zn", "Zn", "Zn", "Zn", "Zn", "Zn", "Zn", "Zn", "Zn", "Zn", "Zn", "Zn", "Zn", "Zn", "Zn", "Zn", "Zn", "Zn", "Zn", "Zn", "Zn", "Zn", "Zn", "Zn", "Zn", "Zn", "Zn", "Zn", "Zn", "Zn", "Zn", "Zn", "Zn", "Zn", "Zn", "Zn", "Zn", "Zn", "Zn", "Zn", "Zn", "Zn", "Zn", "Zn", "Zn", "Zn", "Zn", "Zn", "Zn", "Zn", "Zn", "Zn", "Zn", "Zn", "Zn", "Zn", "Zn"], "positions_A": [[-14.69, 1.261, 19.196], [-14.69, 3.164, 20.862], [-14.688, 3.165, 17.528], [-11.389, 1.26, 19.197], [-11.391, 3.163, 20.865], [-11.386, 3.166, 17.531], [-13.039, 4.116, 19.198], [-13.041, 6.021, 20.863], [-13.038, 6.018, 17.529], [-14.689, 6.973, 19.196], [-14.688, 8.879, 20.861], [-14.691, 8.879, 17.528], [-9.741, 4.117, 19.202], [-9.742, 6.023, 20.866], [-9.743, 6.019, 17.532], [-11.391, 6.973, 19.199], [-11.391, 8.879, 20.861], [-11.39, 8.875, 17.528], [-13.04, 9.831, 19.195], [-13.04, 11.735, 20.861], [-13.038, 11.737, 17.527], [-6.443, 4.118, 19.198], [-6.442, 6.023, 20.863], [-6.447, 6.023, 17.529], [-8.093, 6.974, 19.199], [-8.092, 8.88, 20.862], [-8.093, 8.877, 17.528], [-9.741, 9.831, 19.196], [-9.74, 11.735, 20.862], [-9.739, 11.738, 17.528], [-6.442, 9.831, 19.196], [-6.441, 11.735, 20.862], [-6.442, 11.736, 17.528], [-8.091, 12.688, 19.198], [-8.09, 14.592, 20.865], [-8.094, 14.596, 17.531], [-8.854, -3.309, 14.207], [-6.249, -3.009, 14.183], [-7.813, -0.903, 14.183], [-9.376, 1.202, 14.219], [-5.208, -0.601, 14.185], [-6.771, 1.504, 14.194], [-8.332, 3.606, 14.277], [-2.603, -0.301, 14.232], [-4.166, 1.805, 14.175], [-5.729, 3.909, 14.187], [-7.29, 6.012, 14.233], [0.001, -0.001, 14.288], [-1.563, 2.105, 14.202], [-3.125, 4.21, 14.157], [-4.686, 6.314, 14.17], [-0.522, 4.51, 14.172], [-2.083, 6.615, 14.183], [-3.645, 8.72, 14.198], [-1.043, 9.02, 14.28], [-9.028, -1.804, 11.791], [-6.424, -1.504, 11.791], [-7.986, 0.601, 11.791], [-9.549, 2.706, 11.791], [-5.382, 0.902, 11.791], [-6.945, 3.007, 11.791], [-8.507, 5.112, 11.791], [-2.778, 1.203, 11.791], [-4.34, 3.308, 11.791], [-5.903, 5.413, 11.791], [-7.466, -3.909, 11.791], [-0.174, 1.504, 11.791], [-1.736, 3.609, 11.791], [-3.299, 5.714, 11.791], [-4.861, 7.819, 11.791], [-0.694, 6.014, 11.791], [-2.257, 8.119, 11.791], [-3.82, -1.203, 11.791], [-1.215, 10.525, 11.791], [-8.855, -3.308, 9.444], [-6.25, -3.007, 9.444], [-7.813, -0.902, 9.444], [-9.375, 1.203, 9.444], [-5.209, -0.601, 9.444], [-6.771, 1.504, 9.444], [-8.334, 3.609, 9.444], [-2.604, -0.301, 9.444], [-4.167, 1.804, 9.444], [-5.729, 3.909, 9.444], [-7.292, 6.014, 9.444], [0.0, 0.0, 9.444], [-1.563, 2.105, 9.444], [-3.125, 4.21, 9.444], [-4.688, 6.315, 9.444], [-0.521, 4.511, 9.444], [-2.083, 6.616, 9.444], [-3.646, 8.721, 9.444], [-1.042, 9.022, 9.444], [-9.028, -1.804, 7.05], [-6.424, -1.504, 7.05], [-7.986, 0.601, 7.05], [-9.549, 2.706, 7.05], [-5.382, 0.902, 7.05], [-6.945, 3.007, 7.05], [-8.507, 5.112, 7.05], [-2.778, 1.203, 7.05], [-4.34, 3.308, 7.05], [-5.903, 5.413, 7.05], [-7.466, -3.909, 7.05], [-0.174, 1.504, 7.05], [-1.736, 3.609, 7.05], [-3.299, 5.714, 7.05], [-4.861, 7.819, 7.05], [-0.694, 6.014, 7.05], [-2.257, 8.119, 7.05], [-3.82, -1.203, 7.05], [-1.215, 10.525, 7.05]]}}, {"contact_thickness": "5 planes", "contact_strains": [0.0038, 0.0038], "area_A2": 113.09, "weight": 0.5, "values": {"electron_barrier_eV": 0.73, "hole_barrier_eV": 1.019, "work_function_of_slab_underside_eV": 4.259, "vacuum_level_change_on_adding_sheet_eV": -0.033, "rigid_work_of_separation_J_per_m2": 0.429, "spacing_between_outer_planes_A": 3.282}, "largest_force_eV_per_A": 0.01, "structure_from_learned_potential": {"cell_A": [[0.0, 11.427, 0.0], [-9.896, -5.714, 0.0], [0.0, 0.0, 30.191]], "symbols": ["W", "Se", "Se", "W", "Se", "Se", "W", "Se", "Se", "W", "Se", "Se", "W", "Se", "Se", "W", "Se", "Se", "W", "Se", "Se", "W", "Se", "Se", "W", "Se", "Se", "W", "Se", "Se", "W", "Se", "Se", "W", "Se", "Se", "Zn", "Zn", "Zn", "Zn", "Zn", "Zn", "Zn", "Zn", "Zn", "Zn", "Zn", "Zn", "Zn", "Zn", "Zn", "Zn", "Zn", "Zn", "Zn", "Zn", "Zn", "Zn", "Zn", "Zn", "Zn", "Zn", "Zn", "Zn", "Zn", "Zn", "Zn", "Zn", "Zn", "Zn", "Zn", "Zn", "Zn", "Zn", "Zn", "Zn", "Zn", "Zn", "Zn", "Zn", "Zn", "Zn", "Zn", "Zn", "Zn", "Zn", "Zn", "Zn", "Zn", "Zn", "Zn", "Zn", "Zn", "Zn", "Zn", "Zn", "Zn", "Zn", "Zn", "Zn", "Zn", "Zn", "Zn", "Zn", "Zn", "Zn", "Zn", "Zn", "Zn", "Zn", "Zn", "Zn", "Zn", "Zn", "Zn", "Zn", "Zn", "Zn", "Zn", "Zn", "Zn", "Zn", "Zn", "Zn", "Zn", "Zn", "Zn", "Zn", "Zn", "Zn", "Zn"], "positions_A": [[-14.69, 1.261, 21.519], [-14.692, 3.163, 23.186], [-14.688, 3.164, 19.86], [-11.391, 1.257, 21.521], [-11.393, 3.162, 23.19], [-11.387, 3.163, 19.868], [-13.043, 4.116, 21.521], [-13.043, 6.02, 23.188], [-13.04, 6.018, 19.863], [-14.693, 6.974, 21.519], [-14.69, 8.878, 23.186], [-14.691, 8.878, 19.86], [-9.743, 4.117, 21.526], [-9.743, 6.022, 23.191], [-9.745, 6.018, 19.87], [-11.395, 6.974, 21.522], [-11.393, 8.879, 23.187], [-11.392, 8.875, 19.86], [-13.042, 9.831, 21.518], [-13.042, 11.734, 23.186], [-13.038, 11.735, 19.859], [-6.443, 4.119, 21.521], [-6.443, 6.022, 23.188], [-6.444, 6.022, 19.862], [-8.093, 6.976, 21.521], [-8.093, 8.879, 23.186], [-8.093, 8.876, 19.86], [-9.743, 9.829, 21.519], [-9.741, 11.733, 23.187], [-9.739, 11.734, 19.86], [-6.444, 9.83, 21.518], [-6.443, 11.734, 23.186], [-6.442, 11.734, 19.859], [-8.093, 12.686, 21.52], [-8.091, 14.591, 23.19], [-8.092, 14.596, 19.867], [-8.857, -3.316, 16.606], [-6.25, -3.009, 16.558], [-7.818, -0.901, 16.553], [-9.385, 1.21, 16.63], [-5.209, -0.596, 16.558], [-6.782, 1.512, 16.577], [-8.339, 3.607, 16.832], [-2.601, -0.293, 16.699], [-4.168, 1.809, 16.555], [-5.739, 3.912, 16.58], [-7.297, 6.009, 16.668], [-0.0, 0.004, 16.883], [-1.561, 2.102, 16.61], [-3.128, 4.212, 16.532], [-4.69, 6.315, 16.548], [-0.525, 4.511, 16.547], [-2.084, 6.622, 16.573], [-3.64, 8.728, 16.589], [-1.049, 9.024, 16.845], [-9.028, -1.804, 14.149], [-6.424, -1.504, 14.149], [-7.986, 0.601, 14.149], [-9.549, 2.706, 14.149], [-5.382, 0.902, 14.149], [-6.945, 3.007, 14.149], [-8.507, 5.112, 14.149], [-2.778, 1.203, 14.149], [-4.34, 3.308, 14.149], [-5.903, 5.413, 14.149], [-7.466, -3.909, 14.149], [-0.174, 1.504, 14.149], [-1.736, 3.609, 14.149], [-3.299, 5.714, 14.149], [-4.861, 7.819, 14.149], [-0.694, 6.014, 14.149], [-2.257, 8.119, 14.149], [-3.82, -1.203, 14.149], [-1.215, 10.525, 14.149], [-8.855, -3.308, 11.781], [-6.25, -3.007, 11.781], [-7.813, -0.902, 11.781], [-9.375, 1.203, 11.781], [-5.209, -0.601, 11.781], [-6.771, 1.504, 11.781], [-8.334, 3.609, 11.781], [-2.604, -0.301, 11.781], [-4.167, 1.804, 11.781], [-5.729, 3.909, 11.781], [-7.292, 6.014, 11.781], [0.0, 0.0, 11.781], [-1.563, 2.105, 11.781], [-3.125, 4.21, 11.781], [-4.688, 6.315, 11.781], [-0.521, 4.511, 11.781], [-2.083, 6.616, 11.781], [-3.646, 8.721, 11.781], [-1.042, 9.022, 11.781], [-9.028, -1.804, 9.422], [-6.424, -1.504, 9.422], [-7.986, 0.601, 9.422], [-9.549, 2.706, 9.422], [-5.382, 0.902, 9.422], [-6.945, 3.007, 9.422], [-8.507, 5.112, 9.422], [-2.778, 1.203, 9.422], [-4.34, 3.308, 9.422], [-5.903, 5.413, 9.422], [-7.466, -3.909, 9.422], [-0.174, 1.504, 9.422], [-1.736, 3.609, 9.422], [-3.299, 5.714, 9.422], [-4.861, 7.819, 9.422], [-0.694, 6.014, 9.422], [-2.257, 8.119, 9.422], [-3.82, -1.203, 9.422], [-1.215, 10.525, 9.422], [-8.855, -3.308, 7.0], [-6.25, -3.007, 7.0], [-7.813, -0.902, 7.0], [-9.375, 1.203, 7.0], [-5.209, -0.601, 7.0], [-6.771, 1.504, 7.0], [-8.334, 3.609, 7.0], [-2.604, -0.301, 7.0], [-4.167, 1.804, 7.0], [-5.729, 3.909, 7.0], [-7.292, 6.014, 7.0], [0.0, 0.0, 7.0], [-1.563, 2.105, 7.0], [-3.125, 4.21, 7.0], [-4.688, 6.315, 7.0], [-0.521, 4.511, 7.0], [-2.083, 6.616, 7.0], [-3.646, 8.721, 7.0], [-1.042, 9.022, 7.0]]}, "structure_after_dft": {"cell_A": [[0.0, 11.427, 0.0], [-9.896, -5.714, 0.0], [0.0, 0.0, 30.191]], "symbols": ["W", "Se", "Se", "W", "Se", "Se", "W", "Se", "Se", "W", "Se", "Se", "W", "Se", "Se", "W", "Se", "Se", "W", "Se", "Se", "W", "Se", "Se", "W", "Se", "Se", "W", "Se", "Se", "W", "Se", "Se", "W", "Se", "Se", "Zn", "Zn", "Zn", "Zn", "Zn", "Zn", "Zn", "Zn", "Zn", "Zn", "Zn", "Zn", "Zn", "Zn", "Zn", "Zn", "Zn", "Zn", "Zn", "Zn", "Zn", "Zn", "Zn", "Zn", "Zn", "Zn", "Zn", "Zn", "Zn", "Zn", "Zn", "Zn", "Zn", "Zn", "Zn", "Zn", "Zn", "Zn", "Zn", "Zn", "Zn", "Zn", "Zn", "Zn", "Zn", "Zn", "Zn", "Zn", "Zn", "Zn", "Zn", "Zn", "Zn", "Zn", "Zn", "Zn", "Zn", "Zn", "Zn", "Zn", "Zn", "Zn", "Zn", "Zn", "Zn", "Zn", "Zn", "Zn", "Zn", "Zn", "Zn", "Zn", "Zn", "Zn", "Zn", "Zn", "Zn", "Zn", "Zn", "Zn", "Zn", "Zn", "Zn", "Zn", "Zn", "Zn", "Zn", "Zn", "Zn", "Zn", "Zn", "Zn", "Zn", "Zn", "Zn"], "positions_A": [[-14.687, 1.262, 21.507], [-14.688, 3.166, 23.173], [-14.686, 3.166, 19.839], [-11.387, 1.262, 21.509], [-11.389, 3.164, 23.177], [-11.384, 3.167, 19.844], [-13.037, 4.118, 21.51], [-13.039, 6.022, 23.175], [-13.036, 6.019, 19.841], [-14.687, 6.975, 21.507], [-14.686, 8.88, 23.172], [-14.69, 8.88, 19.839], [-9.739, 4.119, 21.514], [-9.74, 6.025, 23.178], [-9.741, 6.02, 19.845], [-11.389, 6.974, 21.51], [-11.389, 8.881, 23.173], [-11.388, 8.877, 19.84], [-13.038, 9.832, 21.506], [-13.038, 11.736, 23.172], [-13.036, 11.738, 19.839], [-6.441, 4.12, 21.509], [-6.44, 6.025, 23.174], [-6.445, 6.024, 19.841], [-8.091, 6.976, 21.51], [-8.09, 8.882, 23.174], [-8.091, 8.878, 19.84], [-9.739, 9.832, 21.507], [-9.738, 11.736, 23.174], [-9.737, 11.74, 19.84], [-6.44, 9.832, 21.507], [-6.439, 11.736, 23.173], [-6.44, 11.738, 19.839], [-8.089, 12.69, 21.509], [-8.088, 14.593, 23.177], [-8.092, 14.598, 19.844], [-8.854, -3.31, 16.557], [-6.249, -3.009, 16.531], [-7.813, -0.903, 16.53], [-9.377, 1.202, 16.574], [-5.207, -0.601, 16.533], [-6.771, 1.504, 16.542], [-8.332, 3.606, 16.637], [-2.602, -0.3, 16.593], [-4.165, 1.805, 16.522], [-5.729, 3.909, 16.536], [-7.289, 6.012, 16.591], [0.001, -0.0, 16.656], [-1.562, 2.106, 16.552], [-3.125, 4.21, 16.504], [-4.686, 6.313, 16.517], [-0.522, 4.51, 16.519], [-2.083, 6.615, 16.532], [-3.644, 8.72, 16.548], [-1.043, 9.02, 16.641], [-9.028, -1.804, 14.126], [-6.424, -1.504, 14.126], [-7.986, 0.601, 14.126], [-9.549, 2.706, 14.126], [-5.382, 0.902, 14.126], [-6.945, 3.007, 14.126], [-8.507, 5.112, 14.126], [-2.778, 1.203, 14.126], [-4.34, 3.308, 14.126], [-5.903, 5.413, 14.126], [-7.466, -3.909, 14.126], [-0.174, 1.504, 14.126], [-1.736, 3.609, 14.126], [-3.299, 5.714, 14.126], [-4.861, 7.819, 14.126], [-0.694, 6.014, 14.126], [-2.257, 8.119, 14.126], [-3.82, -1.203, 14.126], [-1.215, 10.525, 14.126], [-8.855, -3.308, 11.795], [-6.25, -3.007, 11.795], [-7.813, -0.902, 11.795], [-9.375, 1.203, 11.795], [-5.209, -0.601, 11.795], [-6.771, 1.504, 11.795], [-8.334, 3.609, 11.795], [-2.604, -0.301, 11.795], [-4.167, 1.804, 11.795], [-5.729, 3.909, 11.795], [-7.292, 6.014, 11.795], [0.0, 0.0, 11.795], [-1.563, 2.105, 11.795], [-3.125, 4.21, 11.795], [-4.688, 6.315, 11.795], [-0.521, 4.511, 11.795], [-2.083, 6.616, 11.795], [-3.646, 8.721, 11.795], [-1.042, 9.022, 11.795], [-9.028, -1.804, 9.47], [-6.424, -1.504, 9.47], [-7.986, 0.601, 9.47], [-9.549, 2.706, 9.47], [-5.382, 0.902, 9.47], [-6.945, 3.007, 9.47], [-8.507, 5.112, 9.47], [-2.778, 1.203, 9.47], [-4.34, 3.308, 9.47], [-5.903, 5.413, 9.47], [-7.466, -3.909, 9.47], [-0.174, 1.504, 9.47], [-1.736, 3.609, 9.47], [-3.299, 5.714, 9.47], [-4.861, 7.819, 9.47], [-0.694, 6.014, 9.47], [-2.257, 8.119, 9.47], [-3.82, -1.203, 9.47], [-1.215, 10.525, 9.47], [-8.855, -3.308, 7.066], [-6.25, -3.007, 7.066], [-7.813, -0.902, 7.066], [-9.375, 1.203, 7.066], [-5.209, -0.601, 7.066], [-6.771, 1.504, 7.066], [-8.334, 3.609, 7.066], [-2.604, -0.301, 7.066], [-4.167, 1.804, 7.066], [-5.729, 3.909, 7.066], [-7.292, 6.014, 7.066], [0.0, 0.0, 7.066], [-1.563, 2.105, 7.066], [-3.125, 4.21, 7.066], [-4.688, 6.315, 7.066], [-0.521, 4.511, 7.066], [-2.083, 6.616, 7.066], [-3.646, 8.721, 7.066], [-1.042, 9.022, 7.066]]}}], "run_times": ["starting structure from the learned potential PET-MAD, 2 runs (112 to 131 atoms): 44 to 56 s each on 16 vCPUs (AMD EPYC, Intel Xeon).", "r²SCAN+rVV10 relaxation in our DFT code, 2 runs (112 to 131 atoms): 617 to 709 s each on 60 vCPUs (AMD EPYC).", "r²SCAN+rVV10 single point in our DFT code, 2 runs (112 to 131 atoms): 260 to 367 s each on 60 vCPUs (AMD EPYC).", "r²SCAN+rVV10 single points on the whole and its two parts in our DFT code, 2 runs (112 to 131 atoms): 146 to 230 s each on 60 vCPUs (AMD EPYC)."]}